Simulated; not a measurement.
{"title": "Selective deposition: a molecule's loss from a full layer of Hthd [2,2,6,6-tetramethyl-3,5-heptanedione (enol)] on amorphous HfO₂ with 6.7 OH per nm², by H₂O [water]", "notation": "A star marks what is bound to the surface. Where an atom or a bond is called the face's, it may be the layer's.", "scope": "Only a few sorts of loss were searched, and “the by-product” is whatever leaves the layer. No other isomer of what leaves was searched.", "series": [{"series": "Selective deposition: a molecule's loss from a layer of Hthd [2,2,6,6-tetramethyl-3,5-heptanedione (enol)] on each surface, by H₂O [water]", "what_changes": "the surface"}, {"series": "Selective deposition: a molecule's loss from a layer of each inhibitor on amorphous HfO₂ with 6.7 OH per nm², by H₂O [water]", "what_changes": "the inhibitor"}, {"series": "Selective deposition: a molecule's loss from a layer of Hthd [2,2,6,6-tetramethyl-3,5-heptanedione (enol)] on amorphous HfO₂ with 6.7 OH per nm², by each co-reactant", "what_changes": "the co-reactant"}], "method": {"slab": "The slab was cut from a glass that the learned potential PET-MAD-S 1.6 quenched from the melt, and that r²SCAN+rVV10 relaxed to zero stress. Its lower part is held, and carries three split water molecules. That potential placed the water, and annealed the slab, and r²SCAN+rVV10 then chose among several forms. It carries a layer of C₁₁H₁₉O₂ from Hthd, held by O–Hf bonds, in place of some of the face's OH (Hthd + OH* → C₁₁H₁₉O₂* + H₂O), with 2 in the cell, or 1.7 per nm². Learned potentials proposed that packing, and it's full by our own criterion. For each sort of loss up to three molecules were tried, from the half that the potential finds better held (or the nearest pairs, for a disulfide), and the easiest is given. A weaker one may go sooner, and the last ones later. For this record DFT relaxed all but the 49 held atoms of the slab's 165 (Hf₂₈C₂₂H₅₀O₆₅), in a periodic cell of 11.05 by 10.82 Å at 92° (1.19 nm²) that is 32.5 Å high.", "dft": "Plane-wave PAW DFT, with a cutoff of 540 eV (around which the plane waves fade out), the Γ point alone, Gaussian smearing of 0.01 eV and a dipole correction. Each gas is one molecule in a box, at the same cutoff. Structures were converged on r²SCAN+rVV10's own forces, to 0.03 eV/Å unless a doubt says otherwise, by our optimiser, in which a learned potential only chooses the next point. Each energy is then a single point with a search for lower electronic states, magnetic ones included. The values in HSE06-D3(BJ), optB88-vdW, rev-vdW-DF2 and ωB97M-V are such single points on r²SCAN+rVV10's structures, and not those methods' own minima or saddles.", "search_for_poses": "The bound state is the lowest unreacted one that the searches for reactions met, so only places near the reacting sites were tried.", "search_for_reactions": "The sorts of reaction were chosen by rule, from the molecule's groups and the face's sites. Each was searched with the potential PET-MAD (PET-MAD-S 1.6, learned from r²SCAN without spin), with D3(BJ) added, from many docked starts at a few sites of each kind, by climbing from half-made bonds and by driving them. DFT followed the likeliest paths of the likeliest sorts, going by their tops and by how firmly their products are held. A product is its own path's, and a lower one may lie at another site. A saddle has a negative curvature in DFT, and was followed down on both sides. No barrier was searched for between the gas, the bound state and a path's own start. A lower path, or another reaction altogether, may exist.", "warnings": "The optimiser's points go through the program's interface for dynamics, which can warn of a trajectory's energy whenever the search jumps to an unrelated structure. A real change of electronic state at a given structure shows against its single point, and is then listed as a doubt.", "states": "All of these are r²SCAN+rVV10's, unless a key names another method. An atom's number is its place in the cell, and a bonded neighbour is any atom within about 1.3 times the sum of the covalent radii, which at a saddle can be a mere contact. Energies count from the surface before the step, with any arriving gas far away. An imaginary wavenumber is from DFT's curvature along a direction that the optimiser's model gave, so its size is a lower limit. A slab's gap and edges are those of the whole thin slab at its k-points, surface states and underside included, so they aren't the material's own. Where a molecule has no bound empty level, its LUMO is a state of its box. The dipole is the whole cell's, and is positive where its positive end is on top. Lists of vibrations hold the other atoms still, and so can give a smaller imaginary one. Positions are those of the molecule and the atoms that hold it, with the vacuum along +z."}, "known_errors": ["This method's transition states missed our check against measurements: r²SCAN+rVV10 put 18 of 19, mostly of small molecules on silicon and metals, lower against the gas than experiments do, and was off by 0.38 eV on average (76% of their mean size, or 3.7 decades in a rate at 250 °C), and rev-vdW-DF2 by 0.30 eV (59%). A second check judged r²SCAN+rVV10's mean errors by pass marks that we fixed beforehand. Its measurements are mostly of small molecules, and its desorptions mostly of weakly bound ones, near 200 K. The 55 free-energy barriers to desorption from metals were 22% off, mostly too high, which passes, but is no better than guessing one value for all (rev-vdW-DF2 was 30% off, mostly too low, and misses). Without Au and Ag r²SCAN+rVV10's error is 32%, which would miss. The 31 on bare oxides and graphite were 18% off, which passes (rev-vdW-DF2 was 29% off, and misses). The 20 prefactors of desorption were 1.5 decades off, mostly too high, which only just passes, but is no better than guessing one value for all. The 16 free-energy barriers to a first reaction on metals were 26% off, mostly too low, which misses (rev-vdW-DF2 was 26% off, mostly too low, and misses). The 14 free-energy barriers to a layer's decomposition on metals were 51% off, mostly too high, which misses, and is no better than guessing one value for all (rev-vdW-DF2 was 50% off, and misses). The worst was four times too high, in a perfect layer that left its fragments no free site, and 3 more layers gave no value. The 10 chances that a precursor reacts at a collision were 4.2 decades off, too high in 8, which misses, and is no better than guessing one value for all (rev-vdW-DF2 was 4.0 decades off, too high in 8, and misses). About half of those references are our estimates from the dose that saturates a face, whereas the calculation is for its best site. The 12 chances that H₂ or CH₄ reacts at a collision with a metal were 1.6 decades off, too high in 12, which passes (rev-vdW-DF2 was 1.0 decades off, too high in 10, and passes). The 43 full layers' densities were 27% off, which misses. On metals the outcome was right for 42 of 43 molecules that react on heating, and 18 of 27 that leave whole, which misses. Another 5 of its slowest cases hadn't ended. No rate was checked for a precursor of Mo, Ru or Hf, on a native oxide, or for any precursor on a layer.", "Outside the rates, energies are electronic ones, extrapolated to no smearing, with no zero-point, thermal or entropy terms and no spin–orbit coupling. They hold for this slab and coverage, and the slab's size wasn't varied for this case.", "The layer is one small, perfect patch, and its neighbours' rearranging adds noise to every energy. A molecule beside a gap, a step or an earlier loss may go much sooner. One that has made further bonds to the face or to its neighbours, which this layer leaves out, may go much later.", "These are calculated steps on ideal slabs, and no forecast of whether or where a film grows, even where the methods agree. A rule that we built on such steps called 22 of 50 published cases of selective deposition rightly (44%), where always saying “no selectivity” gets 25."], "doubts": ["This is one patch of 1.2 nm² of one glass, whose sites differ from each other and from other patches'."], "binding": {"value": {"quantity": "adsorption energy, which is negative where it binds. With its sign turned it's the barrier to desorption, if none lies in the way of adsorption", "eV": {"r²SCAN+rVV10": -1.15, "HSE06-D3(BJ)": -1.02, "optB88-vdW": -1.12, "rev-vdW-DF2": -1.01, "ωB97M-V": -1.16}, "agreement": "The slab's 5 methods with dispersion agree on the sign, and span 0.15 eV, or 13% of r²SCAN+rVV10's value."}, "held_by": "1 bond between its O and the face's Hf and 2 hydrogen bonds between its H and the face's O", "shortest_distances_Å": {"its O to the face's Hf": 2.35, "its H to the face's O": 1.85}, "states": {"the surface alone": {"bonded_neighbours_Å": {"O68": "Hf84 2.04, Hf48 2.14, Hf64 2.17", "Hf71": "O56 2.04, O80 2.04, O67 2.09, O70 2.11, O139 2.13, O61 2.14"}, "bader_charges_e": {"O68": -1.36, "Hf71": 2.72}, "gap_eV": {"r²SCAN+rVV10": 2.64, "HSE06-D3(BJ)": 3.69}, "band_edges_from_the_vacuum_eV": {"r²SCAN+rVV10": {"highest_filled": -4.66, "lowest_empty": -2.03}, "HSE06-D3(BJ)": {"highest_filled": -5.31, "lowest_empty": -1.62}}, "dipole_e_Å": 1.26}, "the free molecule": {"bonded_neighbours_Å": {"O166": "H167 0.96, H168 0.96", "H168": "O166 0.96"}, "bader_charges_e": {"O166": -1.13, "H168": 0.57}, "homo_lumo_gap_eV": {"r²SCAN+rVV10": 7.22, "HSE06-D3(BJ)": 7.97}}, "the bound molecule": {"bonded_neighbours_Å": {"O68": "Hf84 2.07, Hf48 2.16, Hf64 2.23", "Hf71": "O56 2.03, O80 2.08, O70 2.13, O67 2.14, O139 2.15, O61 2.27, O166 2.35", "O166": "H167 0.98, H168 0.98, Hf71 2.35", "H168": "O166 0.98"}, "bader_charges_e": {"O68": -1.38, "Hf71": 2.76, "O166": -1.26, "H168": 0.63, "sum over the atoms from the gas": -0.01}, "gap_eV": {"r²SCAN+rVV10": 2.78, "HSE06-D3(BJ)": 3.84}, "dipole_e_Å": 1.19}}, "vibrations": {"method": "r²SCAN+rVV10, harmonic, with imaginary wavenumbers written as negative", "moving_atoms": "H3O3", "zero_point_energy_less_the_reactants_eV": 0.12, "wavenumbers_per_cm": [3806, 3431, 3390, 1663, 804, 802, 753, 651, 557, 514, 414, 404, 384, 354, 291, 251, 208, 184]}, "positions_Å": "Hf48 3.39 7.98 12.18; O56 6.81 6.88 13.46; O61 8.24 4.72 14.85; Hf64 2.22 10.10 14.74; O67 7.95 8.76 14.87; O68 3.05 8.08 14.31; O70 5.85 5.44 16.05; Hf71 7.39 6.76 15.40; O80 9.46 6.83 15.55; Hf84 1.85 6.79 15.39; O139 7.64 7.42 17.43; O166 5.46 8.06 15.75; H167 5.50 9.02 15.96; H168 4.70 7.95 15.14"}, "reactions": [{"sort": "the group's replacement by the co-reactant", "equation": "C₁₁H₁₉O₂* + H₂O → Hthd + OH*", "reacting_bonds": {"where_the_path's_search_began": "at a Hf atom bonded to seven O, for the first molecule that was tried", "bonds_to_form": ["H167–O110", "O166–Hf55"], "bonds_to_break": ["O166–H167"], "bonds_free_to_break_or_stay": ["O107–Hf55", "O110–Hf55"]}, "outcome": "One saddle was found on the path.", "doubts": ["Some of these results are doubtful; see the notes after them."], "values": [{"quantity": "barrier, from the bound molecule to the highest saddle", "eV": {"r²SCAN+rVV10": 1.85, "HSE06-D3(BJ)": 1.91, "optB88-vdW": 1.86, "rev-vdW-DF2": 1.82, "ωB97M-V": 1.87}, "agreement": "The slab's 5 methods with dispersion span 0.09 eV, or 5% of r²SCAN+rVV10's value."}, {"quantity": "energy of the highest saddle, from the reactants apart", "eV": {"r²SCAN+rVV10": 0.69, "HSE06-D3(BJ)": 0.89, "optB88-vdW": 0.75, "rev-vdW-DF2": 0.81, "ωB97M-V": 0.7}, "agreement": "The slab's 5 methods with dispersion agree on the sign, and span 0.20 eV, or 29% of r²SCAN+rVV10's value."}, {"quantity": "reaction energy with all the products on the surface, from the reactants apart", "eV": {"r²SCAN+rVV10": 0.65, "HSE06-D3(BJ)": 0.84, "optB88-vdW": 0.69, "rev-vdW-DF2": 0.75, "ωB97M-V": 0.66}, "agreement": "The slab's 5 methods with dispersion agree on the sign, and span 0.19 eV, or 29% of r²SCAN+rVV10's value."}, {"quantity": "reaction energy with the by-product in the gas, from the reactants apart", "eV": {"r²SCAN+rVV10": 1.14, "HSE06-D3(BJ)": 1.14, "optB88-vdW": 1.38, "rev-vdW-DF2": 0.99, "ωB97M-V": 1.37}, "agreement": "The slab's 5 methods with dispersion agree on the sign, and span 0.39 eV, or 34% of r²SCAN+rVV10's value."}, {"quantity": "desorption energy of the by-product, which includes the surface's relaxation afterwards, with no barrier searched for", "eV": {"r²SCAN+rVV10": 0.5, "HSE06-D3(BJ)": 0.29, "optB88-vdW": 0.69, "rev-vdW-DF2": 0.24, "ωB97M-V": 0.71}, "agreement": "The slab's 5 methods with dispersion agree on the sign, and span 0.47 eV, or 94% of r²SCAN+rVV10's value."}], "states": [{"state": "the path's start", "is": "a minimum", "energy_eV": -1.04, "lengths_Å": {"H167–O110": 2.09, "O166–Hf55": 3.66, "O166–H167": 0.97, "O107–Hf55": 2.18, "O110–Hf55": 2.23}, "other_bonds_since_the_reactants": "Hf71–O166 formed"}, {"state": "the saddle", "is": "a saddle", "energy_eV": 0.69, "lengths_Å": {"H167–O110": 0.98, "O166–Hf55": 2.26, "O166–H167": 2.19, "O107–Hf55": 2.32, "O110–Hf55": 2.49}, "angles_deg": {"O166–H167–O110": 103, "Hf55–O110–H167": 100, "H167–O166–Hf55": 79, "O107–Hf55–O166": 121, "O110–Hf55–O166": 66}, "imaginary_wavenumber_per_cm": 199, "bonded_neighbours_Å": {"Hf55": "8 O at 1.93 to 2.49", "O107": "C106 1.24, Hf55 2.32", "O110": "H167 0.98, C109 1.34, Hf55 2.49", "O166": "H168 0.97, Hf55 2.26, Hf84 2.27", "H167": "O110 0.98"}, "bader_charges_e": {"Hf55": 2.72, "O107": -1.23, "O110": -1.21, "O166": -1.27, "H167": 0.65}, "gap_eV": {"r²SCAN+rVV10": 1.69, "HSE06-D3(BJ)": 2.72}, "dipole_e_Å": 1.66, "other_bonds_since_the_reactants": "Hf84–O166 formed"}, {"state": "the path's end", "is": "a minimum", "energy_eV": 0.65, "lengths_Å": {"H167–O110": 1.0, "O166–Hf55": 2.24, "O166–H167": 2.75, "O107–Hf55": 2.31, "O110–Hf55": 2.49}, "bonded_neighbours_Å": {"Hf55": "8 O at 1.94 to 2.49", "O107": "C106 1.24, Hf55 2.31", "O110": "H167 1.00, C109 1.34, Hf55 2.49", "O166": "H168 0.96, Hf84 2.22, Hf55 2.24", "H167": "O110 1.00"}, "bader_charges_e": {"Hf55": 2.72, "O107": -1.23, "O110": -1.24, "O166": -1.26, "H167": 0.66}, "gap_eV": {"r²SCAN+rVV10": 1.77, "HSE06-D3(BJ)": 2.8}, "dipole_e_Å": 1.64, "other_bonds_since_the_reactants": "Hf84–O166 formed"}, {"state": "the surface after the step", "is": "a minimum", "lengths_Å": {"O166–Hf55": 2.17}, "bonded_neighbours_Å": {"Hf55": "O94 1.98, O81 2.04, O70 2.07, O72 2.15, O166 2.17, O97 2.18", "O166": "H168 0.96, Hf84 2.12, Hf55 2.17"}, "bader_charges_e": {"Hf55": 2.73, "O166": -1.3}, "gap_eV": {"r²SCAN+rVV10": 3.29, "HSE06-D3(BJ)": 4.36}, "band_edges_from_the_vacuum_eV": {"r²SCAN+rVV10": {"highest_filled": -5.36, "lowest_empty": -2.07}, "HSE06-D3(BJ)": {"highest_filled": -6.04, "lowest_empty": -1.67}}, "dipole_e_Å": 0.77, "other_bonds_since_the_reactants": "Hf84–O166 formed, and Hf74–O97 and Hf84–O94 parted"}, {"state": "the leaving gas", "is": "a molecule of C₁₁H₂₀O₂", "lengths_Å": {"H167–O110": 1.03}, "bonded_neighbours_Å": {"O107": "C106 1.25", "O110": "H167 1.03, C109 1.32", "H167": "O110 1.03"}, "bader_charges_e": {"O107": -1.2, "O110": -1.2, "H167": 0.65}, "homo_lumo_gap_eV": {"r²SCAN+rVV10": 4.04, "HSE06-D3(BJ)": 4.93}}], "vibrations_at_its_top": {"method": "r²SCAN+rVV10, harmonic, with imaginary wavenumbers written as negative", "moving_atoms": "C11H21O4", "zero_point_energy_less_the_reactants_eV": 0.11, "wavenumbers_per_cm": [3747, 3562, 3253, 3110, 3107, 3102, 3100, 3097, 3097, 3095, 3092, 3089, 3088, 3088, 3087, 3022, 3020, 3018, 3014, 3010, 3007, 1671, 1586, 1517, 1512, 1505, 1499, 1492, 1487, 1485, 1477, 1476, 1471, 1464, 1462, 1427, 1417, 1409, 1391, 1381, 1378, 1375, 1319, 1271, 1263, 1244, 1232, 1213, 1201, 1157, 1138, 1048, 1040, 1033, 1031, 963, 959, 957, 951, 946, 938, 935, 875, 824, 820, 817, 774, 765, 740, 707, 607, 604, 559, 484, 479, 448, 439, 418, 408, 399, 388, 378, 356, 341, 336, 332, 316, 306, 294, 291, 280, 268, 256, 249, 244, 238, 207, 160, 144, 104, 93, 84, 62, 56, 48, 34, 24, -206]}, "positions_Å": {"the saddle": "Hf55 4.08 5.13 16.96; Hf84 1.91 6.85 15.53; C102 1.73 3.51 21.06; C103 3.24 3.62 21.29; C104 3.91 2.28 20.96; C105 3.52 3.99 22.75; C106 3.75 4.67 20.29; O107 3.86 4.30 19.11; C108 3.99 6.02 20.72; C109 4.53 6.97 19.91; O110 5.03 6.60 18.73; C111 4.54 8.45 20.22; C112 3.39 9.06 19.38; C113 5.87 9.11 19.83; C114 4.28 8.72 21.70; H115 1.22 4.46 21.27; H116 1.31 2.75 21.72; H117 1.51 3.24 20.03; H118 3.75 2.00 19.92; H119 3.49 1.50 21.60; H120 4.99 2.32 21.13; H121 2.95 4.86 23.07; H122 4.58 4.19 22.91; H123 3.23 3.16 23.39; H124 3.69 6.31 21.71; H125 2.44 8.63 19.68; H126 3.35 10.14 19.56; H127 3.53 8.91 18.31; H128 5.78 10.19 19.95; H129 6.69 8.76 20.45; H130 6.16 8.93 18.79; H131 4.34 9.80 21.88; H132 5.02 8.24 22.34; H133 3.28 8.39 22.01; O166 3.88 7.34 16.53; H167 5.33 7.35 18.18; H168 4.40 7.63 15.78", "the surface after the step": "Hf55 4.13 4.94 16.94; O70 5.80 5.56 15.88; O72 5.06 3.05 17.39; O81 3.23 5.32 15.15; Hf84 1.88 6.83 15.36; O94 4.92 5.69 18.59; O97 2.48 3.53 17.17; O166 2.72 6.57 17.28; H168 2.72 7.09 18.08"}, "notes_on_the_results": {"doubts": ["In the saddle the molecule comes within 2.7 Å of its periodic image, so the values are those of a crowded layer."]}}], "rates": {"about": "Rates are by transition-state theory, from each named method's energies on r²SCAN+rVV10's structures, with a value for each temperature. The spread is the range of the methods' logarithms. rev-vdW-DF2 and optB88-vdW are close kin, so their agreement shows little. Gases are ideal, with their translation, rigid rotation, symmetry number and spin. Calculated vibrations are r²SCAN+rVV10's harmonic ones, of the whole molecule and of the surface's light atoms that it engages. A small imaginary one counts as real, and any under 50 cm⁻¹ is raised to that. Every site is taken to cover 0.2 nm², to match the calculated one, to ignore its neighbours and to trap each molecule that strikes it while it's empty. Desorption follows from that by detailed balance. “At once” marks a constant over kT/h, about 10¹³ s⁻¹, where this theory fails and no spread is given. A reaction's rate is how fast an unreacted site is converted for good, if that were its only reaction. A layer's group that leaves as a molecule counts as lost only once it's in the gas. The rate includes the wait for a molecule, so it can't exceed the collisions, and methods that all reach that limit may still differ on the barrier. Tunnelling, other conformers and a weakly bound molecule's free gliding are left out, so the spread isn't the whole error. These are single steps on an ideal face, and not rates of growth.", "celsius": [150, 250, 350, 450], "gas_pressure_Pa": 10, "log10_collisions_with_a_site_per_second": [4.8, 4.7, 4.7, 4.7], "the_whole_molecule": {"vibrations": "calculated", "entropy_of_adsorption_J_per_mol_K_at_250_C_and_1_bar": -160, "desorption": {"log10_prefactor_per_second_at_250_C": 16.9, "arrhenius_activation_energy_eV_at_250_C": {"r²SCAN+rVV10": 1.05, "rev-vdW-DF2": 0.91, "optB88-vdW": 1.02, "HSE06-D3(BJ)": 0.92, "ωB97M-V": 1.06}, "log10_rate_constant_per_second": {"r²SCAN+rVV10": [4.3, 6.7, 8.3, 9.5], "rev-vdW-DF2": [6.0, 8.1, 9.5, 10.5], "optB88-vdW": [4.7, 7.1, 8.6, 9.7], "HSE06-D3(BJ)": [5.9, 8.0, 9.4, 10.4], "ωB97M-V": [4.2, 6.6, 8.3, 9.4], "spread": [1.8, 1.5, 1.2, 1.1]}}, "log10_share_of_sites_taken_if_it_did_not_react": {"r²SCAN+rVV10": [-0.1, -2.0, -3.6, -4.8], "rev-vdW-DF2": [-1.2, -3.4, -4.8, -5.8], "optB88-vdW": [-0.3, -2.3, -3.9, -5.1], "HSE06-D3(BJ)": [-1.2, -3.3, -4.7, -5.8], "ωB97M-V": [-0.1, -1.9, -3.6, -4.8], "spread": [1.1, 1.5, 1.2, 1.0]}}, "reactions": [{"equation": "C₁₁H₁₉O₂* + H₂O → Hthd + OH*", "vibrations": "calculated", "over_its_transition_state_from_the_bound_molecule": {"log10_prefactor_per_second_at_250_C": 13.1, "arrhenius_activation_energy_eV_at_250_C": {"r²SCAN+rVV10": 1.86, "rev-vdW-DF2": 1.84, "optB88-vdW": 1.88, "HSE06-D3(BJ)": 1.93, "ωB97M-V": 1.88}, "log10_rate_constant_per_second": {"r²SCAN+rVV10": [-9.0, -4.8, -1.9, 0.2], "rev-vdW-DF2": [-8.7, -1.7, 0.3], "optB88-vdW": [-9.2, -5.0, -2.1, 0.0], "HSE06-D3(BJ)": [-9.8, -5.4, -2.4, -0.3], "ωB97M-V": [-9.2, -5.0, -2.1, 0.0]}}, "log10_reverse_rate_constant_per_second": {"r²SCAN+rVV10": [12.3, 12.4, 12.5, 12.6], "rev-vdW-DF2": [12.1, 12.3, 12.4, 12.5], "optB88-vdW": [12.2, 12.3, 12.4, 12.5], "HSE06-D3(BJ)": [12.2, 12.4, 12.5, 12.6], "ωB97M-V": [12.2, 12.4, 12.5, 12.6], "spread": [0.2, 0.1, 0.1, 0.1]}, "desorption_of_its_by_product": {"log10_rate_constant_per_second": {"r²SCAN+rVV10": ["at once", "at once", "at once", "at once"], "rev-vdW-DF2": ["at once", "at once", "at once", "at once"], "optB88-vdW": [12.2, "at once", "at once", "at once"], "HSE06-D3(BJ)": ["at once", "at once", "at once", "at once"], "ωB97M-V": [12.0, "at once", "at once", "at once"]}}, "log10_chance_that_a_colliding_molecule_reacts_before_it_leaves": {"rev-vdW-DF2": [-14.7, -12.6, -11.2, -10.1], "optB88-vdW": [-14.2, -12.1, -10.7, -9.7], "HSE06-D3(BJ)": [-15.7, -13.4, -11.9, -10.7], "ωB97M-V": [-13.9, -11.7, -10.3, -9.4]}, "log10_rate_per_site_per_second": {"rev-vdW-DF2": [-10.0, -7.9, -6.5], "optB88-vdW": [-9.8, -7.3, -6.0, -5.0], "HSE06-D3(BJ)": [-11.0, -8.7, -7.2, -6.0], "ωB97M-V": [-9.8, -6.9, -5.6, -4.7]}}]}, "run_times": ["r²SCAN+rVV10 relaxation, with the learned potential PET-MAD choosing the steps, 5 runs (135 to 168 atoms): 75 to 1,164 s each on 16 vCPUs (AMD EPYC, Intel Xeon).", "r²SCAN+rVV10 single point, with a search for lower electronic states, 8 runs (135 to 168 atoms): 228 to 917 s each on 16 vCPUs (Intel Xeon).", "r²SCAN+rVV10 relaxation of a molecule in the DFT code, with the learned potential PET-MAD choosing the steps (3 atoms): 14 s on 8 vCPUs (AMD EPYC).", "r²SCAN+rVV10 single point of a molecule in the DFT code, with a search for lower electronic states (3 atoms): 15 s on 8 vCPUs (AMD EPYC).", "search for the step's paths with the learned potential PET-MAD and D3(BJ) (168 atoms): 6,767 s on 32 vCPUs (AMD EPYC).", "r²SCAN+rVV10 search for saddles and their ends in the DFT code, with the learned potential PET-MAD choosing the steps (168 atoms): 1,085 s on 16 vCPUs (Intel Xeon).", "r²SCAN+rVV10 relaxation of a molecule in the DFT code, with the learned potential PET-MAD choosing the steps (33 atoms): 120 s on 16 vCPUs (Intel Xeon).", "r²SCAN+rVV10 single point of a molecule in the DFT code, with a search for lower electronic states (33 atoms): 46 s on 16 vCPUs (AMD EPYC).", "anneals by molecular dynamics, and relaxations with a learned potential, and not DFT (135 atoms): 72 s on one shared H100.", "rev-vdW-DF2 single point of a molecule in the DFT code, with a search for lower electronic states (3 atoms): 9 s on 8 vCPUs (AMD EPYC).", "optB88-vdW single point of a molecule in the DFT code, with a search for lower electronic states (3 atoms): 16 s on 8 vCPUs (AMD EPYC).", "HSE06-D3(BJ) single point of a molecule in the DFT code, with a search for lower electronic states (3 atoms): 10 s on 8 vCPUs (AMD EPYC).", "ωB97M-V single point of a molecule in the DFT code, with a search for lower electronic states (3 atoms): 44 s on 8 vCPUs (AMD EPYC).", "rev-vdW-DF2 single point of a molecule in the DFT code, with a search for lower electronic states (33 atoms): 29 s on 16 vCPUs (AMD EPYC).", "optB88-vdW single point of a molecule in the DFT code, with a search for lower electronic states (33 atoms): 74 s on 16 vCPUs (Intel Xeon).", "HSE06-D3(BJ) single point of a molecule in the DFT code, with a search for lower electronic states (33 atoms): 63 s on 16 vCPUs (Intel Xeon).", "ωB97M-V single point of a molecule in the DFT code, with a search for lower electronic states (33 atoms): 485 s on 16 vCPUs (Intel Xeon).", "rev-vdW-DF2 single point, with a search for lower electronic states (165 atoms): 83 s on 16 vCPUs (AMD EPYC).", "optB88-vdW single point, with a search for lower electronic states (165 atoms): 190 s on 16 vCPUs (Intel Xeon).", "HSE06-D3(BJ) single point, with a search for lower electronic states (165 atoms): 741 s on 16 vCPUs (AMD EPYC).", "ωB97M-V single point, with a search for lower electronic states (165 atoms): 5,777 s on 16 vCPUs (Intel Xeon).", "rev-vdW-DF2 single points on 4 structures in the DFT code, with a search for lower electronic states (168 atoms): 589 s on 16 vCPUs (Intel Xeon).", "optB88-vdW single points on 4 structures in the DFT code, with a search for lower electronic states (168 atoms): 506 s on 16 vCPUs (Intel Xeon).", "HSE06-D3(BJ) single points on 4 structures in the DFT code, with a search for lower electronic states (168 atoms): 2,221 s on 16 vCPUs (AMD EPYC).", "ωB97M-V single points on 4 structures in the DFT code, with a search for lower electronic states (168 atoms): 8,861 s on 16 vCPUs (AMD EPYC).", "r²SCAN+rVV10 force constants by finite differences in the DFT code, 19 runs (33 to 168 atoms): 244 to 3,002 s each on 16 vCPUs (AMD EPYC, Intel Xeon).", "r²SCAN+rVV10 force constants by finite differences in the DFT code (3 atoms): 57 s on 8 vCPUs (AMD EPYC)."]}